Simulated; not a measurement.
{"formula": "Tl3RhCl7", "space_group": "Cm", "property": "Bader charges", "method": {"name": "r²SCAN+rVV10, with Bader's analysis of the density", "program": "our DFT code", "known_error": "In our tests on over 100 crystals, our DFT code's and VASP's mean charges of an element differed by 0.01 e in the median, and by about 0.3 e at most, in perchlorates, where our DFT code's match a calculation with all the electrons."}, "notes": ["Sites are numbered by element in the order of the structure's list, and are given only where an element's atoms differ by 0.05 e or more.", "A Bader charge is not an oxidation state: in a salt it's usually smaller, and in an alloy it also counts how the atoms share the space.", "Our own script averages the atoms' charges, and gives any maximum of the density on a bond between two like atoms of a non-metal or metalloid to those atoms.", "Electrons between the atoms, as in an electride, count as an atom's unless the density has a maximum there.", "The values leave out spin–orbit coupling."], "caution": "The crystal's structure or ground state is in some doubt; see the notes after the results.", "structure": {"cell": {"a": 9.793, "b": 9.864, "c": 6.863, "beta": 117.52}, "sites": [["Tl", "2a", 0, 0, 0], ["Tl", "4b", 0.009, 0.2538, 0.6079], ["Rh", "2a", 0.5133, 0, 0.1238], ["Cl", "2a", 0.3674, 0, 0.3142], ["Cl", "2a", 0.6544, 0, 0.9249], ["Cl", "2a", 1.0452, 0, 0.4279], ["Cl", "4b", 0.1722, 0.3326, 0.359], ["Cl", "4b", 0.355, 0.173, 0.8978]], "relaxed_in": "r²SCAN+rVV10", "starting_structure": "a calculated one from the Alexandria database"}, "values": {"mean_charges_e": {"Tl": 0.81, "Rh": 1.08, "Cl": -0.5}, "charges_of_unlike_sites_e": {"Tl1": 0.74, "Tl2": 0.84, "Cl1": -0.48, "Cl2": -0.5, "Cl3": -0.61, "Cl4": -0.47, "Cl5": -0.49}, "mean_basin_volumes_Å3": {"Tl": 28.6, "Rh": 13.0, "Cl": 27.9}}, "ground_state": {"method": "r²SCAN+rVV10", "program": "our DFT code", "energy_above_hull_meV_per_atom": 100, "magnetic_order": "none"}, "notes_on_the_results": {"notes": ["The remaining notes are on the crystal's structure and ground state.", "The crystal's relaxation moved far from the starting structure.", "The ground state's Fermi level lies about 0.2 eV below a gap of about 1.2 eV, with 1 hole between them for every 11 atoms.", "In our runs, under 1% of the halogen-rich crystals that began from a measured structure were metals without moments. So the real crystal may distort, split its valences or take moments, and have a gap, though HSE06 seldom opened one in such a metal's own structure."]}, "run_times": {"this_property": ["Our DFT code, r²SCAN+rVV10 single point with Bader charges (11 atoms, 324 k-points): 22 s on 16 vCPUs (Intel Xeon)."]}}